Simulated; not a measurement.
{"formula": "HfVCAs", "space_group": "P6_3mc", "property": "optical response and colour of a metal", "method": {"name": "r²SCAN", "program": "dft", "known_error": "In our tests on 21 metals, its reflectance near 633 nm missed the measured one by 4 percentage points in the median, but by 19 to 28 in copper, TiN and AuAl₂, and in an earlier test by 38 in VN."}, "notes": ["The spectrum is that of independent particles, without local fields or spin–orbit coupling. The free electrons' damping isn't calculated, but taken as 0.1 eV. The transitions between bands are smeared by 0.1 eV, and their lifetimes, which would smooth peaks and dips, are left out.", "A reflectance is a flat surface's at normal incidence, and the colour is that of its mirror reflection in daylight. They and ε are means over polarisations. The film is free-standing and has that mean ε, and the sunlight is AM1.5G. The sphere is far smaller than the wavelength, and a value for a range is a mean over photon energy. The dip is the lowest clear local minimum from 390 to 750 nm, and its place is only rough.", "The lowest plasmon is taken as the first energy at which ε₁ rises through zero with an ε₂ under 2, or under 5 if that zero is sharp. The strongest peak of energy loss can lie far higher. Over 8 eV ε₁ often grazes zero, so the plasmon can be many eV wide, and another zero could have counted. Its energy hasn't been tested against measurement."], "structure": {"cell": {"a": 3.27, "c": 11.845}, "sites": [["Hf", "2b", "1/3", "2/3", 0], ["V", "2b", "1/3", "2/3", 0.3099], ["C", "2a", 0, 0, 0.3958], ["As", "2b", "1/3", "2/3", 0.6694]], "relaxed_in": "r²SCAN", "starting_structure": "a calculated one from the Open Quantum Materials Database"}, "values": {"unscreened_plasma_energy_of_free_electrons_eV": 2.45, "least_unscreened_plasma_energy_over_polarisations_eV": 2.33, "polarisation_of_plasmon_and_onset": "none, as they are those of the mean ε", "lowest_plasmon_eV": 21.17, "interband_onset_eV": null, "reflectance_percent": {"450 nm": 45, "550 nm": 44, "633 nm": 49, "650 nm": 50}, "permittivity_at_633_nm": {"ε1": 2.5, "ε2": 17}, "dip_in_reflectance": {"wavelength_nm": 540, "reflectance_percent": 44}, "interband_ε2": {"0.5 eV": 57, "0.75 eV": 45, "1 eV": 40, "1.25 eV": 35, "1.5 eV": 28, "2 eV": 17, "3 eV": 13, "5 eV": 13}, "colour_CIELAB": {"L*": 74, "a*": 2, "b*": 1, "C*": 2}, "sunlight_absorbed_by_an_opaque_piece_percent": 46, "daylight_through_a_10_nm_film_percent": 28, "width_of_hyperbolic_range_eV": 0.0, "absorption_of_a_small_sphere_in_water_um2_per_um3": {"400 to 700 nm": 14, "700 to 1350 nm": 4.8}, "mean_interband_ε2_from_800_to_2500_nm": 40}, "ground_state": {"method": "r²SCAN", "program": "dft", "energy_above_hull_meV_per_atom": 59, "magnetic_order": "none"}, "notes_on_the_results": {"notes": ["The free electrons' plasma energy is 2.45 eV (2.5 across c and 2.3 along c). The mean ε₁ first rises through zero at 0.28 eV, but with an ε₂ of 80 that is too damped to count as a plasmon. The lowest zero that is sharp, or has little loss, is the plasmon at 21.17 eV.", "Up to 8 eV, the mean ε₂ of the transitions between bands has a local peak of 18 at 3.8 eV. It is already over 1 at 0.3 eV, the lowest energy that is looked at, so no onset is given. A clear window, in which it stays under 1 just above the plasmon, is looked for only where the plasmon lies under 5 eV.", "At 633 nm, by axis, ε is 3.9 + 17i across c and −0.19 + 17i along c. Depending on the polarisation, it reflects 48% across c and 51% along c, a contrast of 4 points by the unrounded values.", "The absorption of a small sphere of it in water has no strong, clear peak between 0.5 and 5 eV, but rises to 42 μm² per μm³ by 5 eV. The sphere's plasmon needs ε₁ near −3.5 and a small ε₂.", "From 5.48 eV to 6.10 eV, ε₁ is negative for one polarisation and positive for another, and that is the widest of several such stretches. But to count as hyperbolic it has to be larger in size than ε₂ in both, and no such range is 0.05 eV wide. Within that stretch it comes nearest at 5.80 eV, where ε is −1.3 + 7.7i across c and 1.2 + 9.4i along c."]}, "run_times": {"this_property": ["r²SCAN single point with independent-particle optics (8 atoms, 676 k-points, 114 bands, k·p interpolation between the k-points): 80 s on 4 vCPUs (AMD EPYC)."]}}